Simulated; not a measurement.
{"formula": "Ba2LaV3O11", "space_group": "P2_1/c", "property": "Bader charges", "method": {"name": "r²SCAN, with Bader's analysis of the density", "program": "our DFT code", "known_error": "In our tests on over 100 crystals, our DFT code's and VASP's mean charges of an element differed by 0.01 e in the median, and by about 0.3 e at most, in perchlorates, where our DFT code's match a calculation with all the electrons."}, "notes": ["Sites are numbered by element in the order of the structure's list, and are given only where an element's atoms differ by 0.05 e or more.", "A Bader charge is not an oxidation state: in a salt it's usually smaller, and in an alloy it also counts how the atoms share the space.", "Our own script averages the atoms' charges, and gives any maximum of the density on a bond between two like atoms of a non-metal or metalloid to those atoms.", "The remaining notes are on the crystal's structure and ground state.", "In our tests on thirteen oxides of pentavalent V, the gap in r²SCAN was from 13% narrower than the measured one to 30% wider, and more often wider."], "values": {"mean_charges_e": {"Ba": 1.69, "La": 2.24, "V": 2.23, "O": -1.12}, "charges_of_unlike_sites_e": {"O1": -1.08, "O2": -1.07, "O3": -1.06, "O4": -1.06, "O5": -1.19, "O6": -1.08, "O7": -1.13, "O8": -1.13, "O9": -1.14, "O10": -1.19, "O11": -1.19}, "mean_basin_volumes_Å3": {"Ba": 24.4, "La": 17.9, "V": 7.6, "O": 16.2}}, "structure": {"cell": {"a": 12.465, "b": 7.796, "c": 11.313, "beta": 103.1}, "sites": [["Ba", "4e", 0.0535, 0.2469, 0.3887], ["Ba", "4e", 0.2624, 0.7269, 0.9403], ["La", "4e", 0.4984, -0.0002, 0.2093], ["V", "4e", 0.1802, 0.0205, 0.1714], ["V", "4e", 0.1833, 0.0199, 0.6702], ["V", "4e", 0.4011, 0.2462, 0.4754], ["O", "4e", 0.1075, 0.5575, 0.7671], ["O", "4e", 0.1113, 0.5608, 0.0389], ["O", "4e", 0.1217, 0.5529, 0.5334], ["O", "4e", 0.126, 0.5553, 0.2792], ["O", "4e", 0.1657, 0.2497, 0.6667], ["O", "4e", 0.282, 0.14, 0.4459], ["O", "4e", 0.3105, 0.5574, 0.7137], ["O", "4e", 0.3142, 0.555, 0.193], ["O", "4e", 0.3834, 0.0365, 0.972], ["O", "4e", 0.4804, 0.2088, 0.3698], ["O", "4e", 0.4817, 0.2082, 0.6199]], "relaxed_in": "r²SCAN", "starting_structure": "a calculated one from the Materials Project"}, "ground_state": {"method": "r²SCAN", "program": "our DFT code", "energy_above_hull_meV_per_atom": 6, "magnetic_order": "none"}, "run_times": {"this_property": ["Our DFT code, r²SCAN single point with Bader charges (68 atoms, 36 k-points): 73 s on 16 vCPUs (Intel Xeon)."]}}